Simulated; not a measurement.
{"formula": "VBeH", "space_group": "Cmcm", "property": "Bader charges", "method": {"name": "r²SCAN, with Bader's analysis of the density", "program": "our DFT code", "known_error": "In our tests on over 100 crystals, our DFT code's and VASP's mean charges of an element differed by 0.01 e in the median, and by about 0.3 e at most, in perchlorates, where our DFT code's match a calculation with all the electrons."}, "notes": ["A Bader charge is not an oxidation state: in a salt it's usually smaller, and in an alloy it also counts how the atoms share the space.", "Our own script averages the atoms' charges, and gives any maximum of the density on a bond between two like atoms of a non-metal or metalloid to those atoms.", "Electrons between the atoms, as in an electride, count as an atom's unless the density has a maximum there."], "structure": {"cell": {"a": 3.127, "b": 8.788, "c": 3.314}, "sites": [["V", "4c", 0, 0.1509, 0.25], ["Be", "4c", 0, 0.4344, 0.25], ["H", "4c", 0, 0.7619, 0.25]], "relaxed_in": "r²SCAN", "starting_structure": "a calculated one from the Alexandria database"}, "values": {"mean_charges_e": {"V": 0.75, "Be": 0.84, "H": -0.7}, "mean_basin_volumes_Å3": {"V": 10.6, "Be": 4.6, "H": 4.4}, "electrons_outside_the_atoms_per_formula_unit": 0.89}, "ground_state": {"method": "r²SCAN", "program": "our DFT code", "energy_above_hull_meV_per_atom": 17, "magnetic_order": "none"}, "notes_on_the_results": {"notes": ["The density has maxima away from the nuclei, whose 0.89 electrons per formula unit belong to no atom.", "The basins leave out 14% of the cell, where the density is under 0.001 electrons per bohr³ or belongs to no atom."]}, "run_times": {"this_property": ["Our DFT code, r²SCAN single point with Bader charges (6 atoms, 1,920 k-points): 25 s on 4 vCPUs (Intel Xeon)."]}}